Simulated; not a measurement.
{"formula": "Ra2FePuO6", "space_group": "Fm-3m", "property": "band gap", "method": {"name": "HSE06, without phonons or spin–orbit coupling", "program": "dft", "known_error": "We have no test on such magnets, and in our tests on four magnetic dioxides of actinides HSE06 missed the measured gap by 0.3 eV on average."}, "notes": ["The least direct gap is taken within one spin.", "Excitations within a partly filled d shell can absorb light far below this gap.", "Spin–orbit coupling, which is left out, splits a partly filled f shell, and may change this gap markedly.", "The remaining notes are on the crystal's structure and ground state.", "Nearly all the compounds of Ra from which the hull is built are copies of like elements' compounds, so a missing competing phase is likelier than usual.", "A partly filled 5f shell has several states in r²SCAN, and a calculation can end in one that is up to 0.1 eV per atom above the lowest, with another gap and another ranking of the magnetic orders.", "r²SCAN puts the filled 5f levels of plutonium too high and the empty ones too low, so the real gap may be much wider than r²SCAN's, as it was by 1.5 to 2 eV in our tests of three dioxides.", "r²SCAN+U can choose the wrong magnetic order, or give one to a crystal that really has none."], "caution": "The crystal's structure or ground state is in some doubt; see the notes after the results.", "structure": {"cell": {"a": 8.431}, "sites": [["Ra", "8c", 0.25, 0.25, 0.25], ["Fe", "4a", 0, 0, 0], ["Pu", "4b", 0.5, 0.5, 0.5], ["O", "24e", 0.2446, 0, 0]], "relaxed_in": "r²SCAN+U (U = 2.5 eV on Fe)", "starting_structure": "a guess, made by putting other elements into another crystal's structure, with its cell estimated from like compounds, by learned potentials and a fit to DFT's volumes"}, "values": {"band_gap_eV": 2.7, "gap_type": "indirect", "least_direct_gap_eV": 2.79, "least_direct_gap_at": "L", "band_gap_with_spin_orbit_eV": null, "sizes_of_the_largest_moments_within_atomic_spheres_μB": {"Fe": 4.04, "Pu": 3.02}}, "ground_state": {"method": "r²SCAN+U", "program": "dft", "energy_above_hull_meV_per_atom": 0, "band_gap_eV": 0.93, "band_gap_with_spin_orbit_eV": 0.88, "magnetic_order": "ferromagnetic"}, "notes_on_the_results": {"notes": ["Both edges belong to the majority spin.", "HSE06 with spin–orbit coupling isn't set up here for magnets. The change that the coupling makes in r²SCAN+U would leave a gap of 2.66 eV, but what it does to this partly filled shell there needn't hold in HSE06.", "The remaining notes are on the crystal's structure and ground state.", "The ground state's moments on plutonium are the spins alone, without the orbital moments that spin–orbit coupling brings. The real moments on plutonium, and their order, may be quite different, or they may vanish."]}, "run_times": {"this_property": ["HSE06 single point, 2 runs (10 atoms, 4×4×4 k-mesh, spin-polarised): 2.4 to 9.2 min each on 16 vCPUs (Intel Xeon).", "PBEsol+U single point, 2 runs (10 atoms, 16 k-points, spin-polarised): 8 to 13 s each on 4 vCPUs (Intel Xeon).", "PBEsol+U search for the lowest filling of the orbitals (10 atoms, 16 k-points, spin-polarised, light settings): 2.4 min on 4 vCPUs (Intel Xeon).", "Together these used 3.3 vCPU-hours."]}}